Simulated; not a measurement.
{"series": "P in place of Si at the grain boundaries of WSi2 (C11b)", "what_changes": "the boundary", "about": "These values are gathered from the members' own records, and the series may have further members that aren't given here. A pair of members is compared in the methods that have both. The methods disagree on it if two put it in opposite orders, each by more than any stated margin, and it's otherwise too close to tell if one is within that margin. Signs are counted likewise. A percentage is null where the mean size is within the margin. Agreement between methods doesn't show that they're right.", "quantities": [{"quantity": "segregation energy, in eV: the guest's lowest form at the boundary less its lowest in the bulk, so negative where it's bound", "methods_and_checks": [{"for": ["(103)[010] symmetric tilt boundary", "(211) twin boundary", "(114)[1-10] symmetric tilt boundary"], "about": "r²SCAN relaxations, from a learned potential's search, with the other methods as single points on those structures, scaled to their own lattices. They're at 0 K, with one guest in a small periodic cell. A guest is kept to its named sort of site, in the bulk too, though it may prefer another. In our tests on 6 cases in conducting compounds, twice the area moved the lowest segregation energy by 0.03 eV on average (3% of the mean size, and at most 0.05 eV), and the change in the work of separation by 0.02 eV on average (2% of the mean size, and at most 0.03 eV). Harder searches on other potentials found a form over 0.05 eV lower, in the bulk or at the boundary, in 1 of 20 random cases, and on the faces in 1 of 20. The wider cells were of NiAl, RuAl and TiN, the searches were in those, ZrN and TaN, and neither had a silicide or an antisite. The perfect crystal's energy, from which a segregation energy counts, is corrected to a cell of 432 sites, by a method's own change there, or else by that of r²SCAN (or RPBE, for RPBE+D4). In MoSi2 and WSi2 a defect's energy can converge slowly with the cell's size. So a weak binding's sign may differ at a lower coverage. Too few measurements could be compared to pass or fail our segregation energies in conducting compounds. Against the only one, a loosely measured free energy in NiAl, r²SCAN bound the guest too strongly, by 438% of the measured size."}, {"for": ["(112)[1-10] symmetric tilt boundary"], "about": "r²SCAN relaxations, from a learned potential's search, with the other methods as single points on those structures, scaled to their own lattices. They're at 0 K, with one guest in a small periodic cell. A guest is kept to its named sort of site, in the bulk too, though it may prefer another. In our tests on 6 cases in conducting compounds, twice the area moved the lowest segregation energy by 0.03 eV on average (3% of the mean size, and at most 0.05 eV), and the change in the work of separation by 0.02 eV on average (2% of the mean size, and at most 0.03 eV). Harder searches on other potentials found a form over 0.05 eV lower, in the bulk or at the boundary, in 1 of 20 random cases, and on the faces in 1 of 20. The wider cells were of NiAl, RuAl and TiN, the searches were in those, ZrN and TaN, and neither had a silicide or an antisite. In MoSi2 and WSi2 a defect's energy can converge slowly with the cell's size. So a weak binding's sign may differ at a lower coverage. For Si sites at this twin the two cells' errors mostly cancel, so the perfect crystal's usual cell is kept. Too few measurements could be compared to pass or fail our segregation energies in conducting compounds. Against the only one, a loosely measured free energy in NiAl, r²SCAN bound the guest too strongly, by 438% of the measured size."}], "members": [{"member": "(103)[010] symmetric tilt boundary", "r²SCAN": -0.13, "PBEsol": -0.13, "RPBE": -0.17}, {"member": "(211) twin boundary", "r²SCAN": -0.51, "PBEsol": -0.5, "RPBE": -0.51}, {"member": "(112)[1-10] symmetric tilt boundary", "r²SCAN": -0.91, "PBEsol": -0.82, "RPBE": -0.85}, {"member": "(114)[1-10] symmetric tilt boundary", "r²SCAN": -0.6, "PBEsol": -0.54, "RPBE": -0.55}], "agreement": {"margin": 0.05, "all methods": {"on_each_member's_sign": {"agree": 4, "disagree": 0}, "on_each_pair's_order": {"agree": 5, "disagree": 0, "too_close_to_tell": 1}}, "PBEsol against r²SCAN": {"on_each_member's_sign": {"agree": 4, "disagree": 0}, "on_each_pair's_order": {"agree": 5, "disagree": 0, "too_close_to_tell": 1}, "mean_difference": 0.04, "mean_absolute_difference_as_percent_of_the_mean_size": 7.4, "mean_absolute_difference_in_changes_between_members_as_percent_of_their_mean_size": 13.2}, "RPBE against r²SCAN": {"on_each_member's_sign": {"agree": 4, "disagree": 0}, "on_each_pair's_order": {"agree": 5, "disagree": 0, "too_close_to_tell": 1}, "mean_difference": 0.0175, "mean_absolute_difference_as_percent_of_the_mean_size": 7.0, "mean_absolute_difference_in_changes_between_members_as_percent_of_their_mean_size": 14.4}}}, {"quantity": "change in the ideal work of separation, in eV for each guest, when the boundary is parted into two free faces, with the guest in its lowest form on or just under either face", "methods_and_checks": ["r²SCAN relaxations, from a learned potential's search, with the other methods as single points on those structures, scaled to their own lattices. They're at 0 K, with one guest in a small periodic cell. A guest is kept to its named sort of site, in the bulk too, though it may prefer another. In our tests on 6 cases in conducting compounds, twice the area moved the lowest segregation energy by 0.03 eV on average (3% of the mean size, and at most 0.05 eV), and the change in the work of separation by 0.02 eV on average (2% of the mean size, and at most 0.03 eV). Harder searches on other potentials found a form over 0.05 eV lower, in the bulk or at the boundary, in 1 of 20 random cases, and on the faces in 1 of 20. The wider cells were of NiAl, RuAl and TiN, the searches were in those, ZrN and TaN, and neither had a silicide or an antisite. Too few measurements could be compared to pass or fail our changes to cohesion in conducting compounds. r²SCAN had the right sign for 0 of 2 guests that mechanical tests find to strengthen NiAl's boundaries, or for 2 of 2 with the guest left where the cut finds it. No other compound was checked."], "members": [{"member": "(103)[010] symmetric tilt boundary", "r²SCAN": -0.93, "PBEsol": -0.82, "RPBE": -0.86}, {"member": "(211) twin boundary", "r²SCAN": -0.82, "PBEsol": -0.68, "RPBE": -0.72}, {"member": "(112)[1-10] symmetric tilt boundary", "r²SCAN": -0.49, "PBEsol": -0.38, "RPBE": -0.43}, {"member": "(114)[1-10] symmetric tilt boundary", "r²SCAN": -0.82, "PBEsol": -0.76, "RPBE": -0.81}], "agreement": {"margin": 0.05, "all methods": {"on_each_member's_sign": {"agree": 4, "disagree": 0}, "on_each_pair's_order": {"agree": 4, "disagree": 0, "too_close_to_tell": 2}}, "PBEsol against r²SCAN": {"on_each_member's_sign": {"agree": 4, "disagree": 0}, "on_each_pair's_order": {"agree": 5, "disagree": 0, "too_close_to_tell": 1}, "mean_difference": 0.105, "mean_absolute_difference_as_percent_of_the_mean_size": 13.7, "mean_absolute_difference_in_changes_between_members_as_percent_of_their_mean_size": 18.2}, "RPBE against r²SCAN": {"on_each_member's_sign": {"agree": 4, "disagree": 0}, "on_each_pair's_order": {"agree": 4, "disagree": 0, "too_close_to_tell": 2}, "mean_difference": 0.06, "mean_absolute_difference_as_percent_of_the_mean_size": 7.8, "mean_absolute_difference_in_changes_between_members_as_percent_of_their_mean_size": 21.2}}}]}